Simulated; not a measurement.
{"formula": "BaCu5As3", "space_group": "Cmcm", "property": "orbital make-up of the electronic states", "method": {"name": "r²SCAN, with Löwdin's projections of the states", "program": "our DFT code", "known_error": "In our tests on 61 crystals, our DFT code and VASP agreed within 0.05 eV on a centre and 1 point on a share nine times in ten, but another choice of orbitals often changes a share by 10 to 60% of itself, and typically moves a centre by 0.1 eV, or by 0.3 for an early metal's d and 0.7 for a metal's p."}, "notes": ["Our DFT code projects the states on free atoms' orbitals, made orthogonal by Löwdin's method, and our own script averages over energy, so counts and shares are approximate.", "A shell's centre is the mean energy of the middle 80% of its filled states, over all its element's atoms, and its marks are the means around their 10% and 90% points. Its count includes its share of the bonds, so a formally empty shell has one too.", "Energies are from the Fermi level, and states are counted down to −12 eV, or −17 for Ba 5p, As 4s and As 4p. A shell may have gaps between its marks, so its centre is a mean and needn't be a level. Weight in a distant band can pull a mark far out, and the centre too.", "Densities of states are of both spins, and are converged to about 5%, except beside narrow peaks and in dips. Those at the Fermi level are averaged over about 0.1 eV, so beside a steep edge they take in its tail.", "The rest of the states lies in shells that aren't named, such as most elements' outer s, or in no orbital, as between the atoms. Most metals' empty p shells aren't projected on, so their neighbours' counts and shares take in part of that weight.", "The empty d shell of Ba is projected on for the shares, and not for the counts.", "The d shell of Ba is wide enough to take in part of the neighbours' states, so its weight at the Fermi level can be too high.", "These states are calculated without spin–orbit coupling, which would split Ba 5p."], "structure": {"cell": {"a": 4.006, "b": 12.549, "c": 12.32}, "sites": [["Ba", "4c", 0, 0.1686, 0.25], ["Cu", "4a", 0, 0, 0], ["Cu", "8f", 0, 0.1847, 0.5652], ["Cu", "8f", 0, 0.4488, 0.1463], ["As", "4c", 0, 0.8882, 0.25], ["As", "8f", 0, 0.3769, 0.5424]], "relaxed_in": "r²SCAN", "starting_structure": "a calculated one from the Alexandria database"}, "values": {"filled_shells": {"Ba 5p": {"electrons_per_atom": 6.0, "centre_eV": -13.57, "lower_mark_eV": -14.0, "upper_mark_eV": -12.0}, "Cu 3d": {"electrons_per_atom": 9.7, "centre_eV": -3.12, "lower_mark_eV": -4.5, "upper_mark_eV": -2.0}, "As 4s": {"electrons_per_atom": 1.7, "centre_eV": -11.42, "lower_mark_eV": -13.1, "upper_mark_eV": -5.6}, "As 4p": {"electrons_per_atom": 4.3, "centre_eV": -3.65, "lower_mark_eV": -6.3, "upper_mark_eV": -0.6}}, "states_at_the_fermi_level_per_eV_per_atom": 0.36, "mean_states_per_eV_per_atom_in_ranges_from_the_fermi_level": {"−1.5 to 0 eV": 0.46, "−0.3 to 0 eV": 0.4, "0 to 0.3 eV": 0.31, "0 to 1.5 eV": 0.15}, "shares_at_the_fermi_level_percent": {"As 4p": 52, "Cu 3d": 29, "Ba 5d": 6, "As 4s": 3, "the rest": 9}, "states_at_the_fermi_level_per_eV_per_atom_of_its_element": {"Ba 5d": 0.2, "Cu 3d": 0.19, "As 4s": 0.037, "As 4p": 0.56}}, "ground_state": {"method": "r²SCAN", "program": "our DFT code", "energy_above_hull_meV_per_atom": 8, "magnetic_order": "none"}, "notes_on_the_results": {"notes": ["Within 1.5 eV of the Fermi level the density of states, per eV and atom and averaged over about 0.1 eV, is highest (0.66) at the lower end of that range. Within 1.5 eV of the Fermi level it is lowest (0.009) at +1.20 eV."]}, "run_times": {"this_property": ["Our DFT code, r²SCAN single point with density of states, 2 runs (18 atoms, 243 k-points, 1,734-point k-mesh for the density of states): 66 s to 3.0 min each on 16 vCPUs.", "Of these, the runs added for the analysis of the shells (methods run: r²SCAN) used 49 vCPU-minutes.", "Of these, the runs added for the analysis of the Fermi level (methods run: r²SCAN) used 18 vCPU-minutes.", "A calculation may also rest on runs that weren't added for it."]}}